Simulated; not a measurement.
{"material": "amorphous Ge₂₇Si₂₀Te₅₃", "nominal_atomic_percent": {"Ge": 27.0, "Si": 20.0, "Te": 53.0}, "how_its_cells_were_made": "A learned potential (a NEP) cooled 6 melts of about 100 atoms (starting temperature 1200 K) at 0.7 K/ps, under 0.3 GPa, and another, PET-MAD, annealed them. VASP, in r²SCAN+rVV10 without spin, then relaxed each glass's atoms and volume at 0 K. The melts were cooled under a load, which was chosen to bring six trial glasses near their measured densities. So fast a quench leaves more disorder than a real glass has, and the composition may really crystallise or unmix.", "cell": "Number 1 of 6. One cell's values scatter about the glass's.", "atoms_in_the_cell": {"Ge": 27, "Si": 20, "Te": 53}, "structure": {"method": "A learned potential's quench, last relaxed in r²SCAN+rVV10 by our DFT code.", "cubic_cell_side_angstrom": 14.764, "positions_angstrom": {"Ge": [[1.88, 1.0, 8.03], [5.39, 4.75, 11.43], [2.73, 3.24, 14.42], [5.37, 8.94, 7.15], [1.07, 13.13, 10.45], [13.06, 10.57, 8.48], [1.09, 13.26, 12.9], [7.51, 11.23, 14.26], [9.49, 3.53, 11.41], [6.69, 7.4, 0.07], [3.82, 5.77, 2.3], [7.26, 10.41, 8.07], [2.16, 9.69, 3.12], [14.74, 10.79, 10.34], [11.42, 0.39, 2.67], [1.74, 6.9, 5.74], [9.29, 13.56, 2.78], [0.07, 7.82, 0.53], [3.53, 5.47, 4.82], [14.61, 6.71, 4.15], [4.47, 11.42, 11.52], [5.76, 0.9, 4.36], [11.82, 4.61, 12.07], [5.0, 13.04, 4.7], [10.67, 4.34, 0.96], [13.07, 14.63, 0.85], [12.1, 4.65, 8.48]], "Si": [[10.44, 12.55, 6.88], [3.36, 9.51, 14.68], [6.74, 3.77, 6.21], [9.84, 1.79, 7.91], [6.05, 12.11, 1.23], [13.07, 6.68, 7.62], [5.59, 5.83, 6.03], [1.7, 6.2, 1.22], [0.43, 0.7, 13.45], [12.09, 12.42, 5.22], [7.85, 0.0, 14.03], [12.81, 6.66, 14.64], [14.68, 11.45, 13.84], [6.85, 11.76, 11.96], [7.29, 3.99, 14.4], [8.13, 3.45, 8.13], [1.11, 9.43, 13.85], [3.04, 3.14, 5.15], [3.86, 12.52, 8.11], [3.81, 11.65, 0.76]], "Te": [[7.4, 5.3, 1.75], [6.62, 2.74, 10.03], [5.28, 2.75, 13.42], [0.77, 6.6, 8.15], [6.25, 12.83, 7.39], [11.67, 8.4, 8.82], [2.55, 12.36, 2.81], [0.66, 1.02, 1.17], [5.02, 9.07, 12.87], [3.6, 14.02, 10.12], [7.23, 14.24, 11.65], [11.49, 2.99, 3.08], [13.46, 12.01, 1.17], [12.3, 6.64, 5.25], [5.1, 6.6, 8.42], [6.08, 14.68, 1.09], [1.81, 2.25, 12.07], [12.72, 0.52, 13.06], [13.15, 4.13, 14.33], [3.62, 10.2, 9.13], [2.64, 9.38, 5.69], [12.86, 11.12, 12.15], [11.81, 2.78, 6.73], [9.55, 5.33, 9.15], [9.56, 13.01, 14.71], [6.79, 7.75, 4.99], [9.16, 10.45, 6.26], [9.15, 14.68, 6.27], [3.72, 1.97, 3.01], [0.79, 2.6, 6.08], [2.28, 13.47, 6.44], [6.82, 11.4, 3.48], [14.13, 8.95, 2.79], [0.15, 4.65, 2.55], [7.86, 2.65, 4.26], [8.19, 10.17, 10.57], [11.23, 6.88, 1.83], [4.84, 2.06, 6.77], [9.17, 2.2, 14.25], [10.43, 1.21, 10.26], [14.4, 0.18, 9.3], [8.78, 9.08, 0.22], [4.45, 8.37, 1.98], [3.65, 13.21, 13.52], [7.7, 5.79, 12.64], [11.41, 12.5, 9.17], [13.91, 10.86, 6.04], [10.79, 11.38, 3.33], [13.69, 3.94, 10.39], [13.2, 14.57, 4.55], [11.88, 7.26, 12.41], [2.34, 5.76, 13.59], [1.19, 8.68, 11.42]]}}, "density": {"method": "The volume that VASP's r²SCAN+rVV10 gave after the learned potential's quench.", "known_error": "It was about 4% under the measured density in 32 chalcogenide glasses and films.", "g_per_cm3": 4.79}, "thermal_conductivity": {"method": "Calculated by the harmonic theory of Allen and Feldman, in r²SCAN+rVV10 without spin, by our plane-wave PAW DFT code. That relaxed the cell's atoms again at its volume, to 0.003 eV/Å, and found its force constants by perturbation theory, at 300 eV and Γ. They were interpolated to 4×4×4 wavevectors. The long-ranged forces of the Born charges are left out in this cell, where the filled and empty levels at that k-point, which may be a defect's, lie within 0.5 eV, and the levels there are smeared by 0.05 eV. A mode's diffusivity sums its couplings to the others by the heat flux, and we gave that sum's delta function a Gaussian's standard deviation of 0.36 meV, which is four spacings of the lower half of the modes. The modes have Bose–Einstein statistics, and the structure is frozen at every temperature. Anharmonicity, the long free paths of sound waves, any electrons' heat and a film's interfaces are left out.", "known_error": "It usually reads low, and it failed its check on changes. For about 35 chalcogenide glasses and films at room temperature, it gave a median of about 0.75 of the measured value, and 0.6 to 1.15 for eight in ten. Most bulk selenides read about 0.7, as did Ge₂Sb₂Te₅, the best-measured film, while one laboratory's films and two Te-rich glasses mostly read high. It followed the changes among bulk Ge–Ga–Se glasses, but among like tellurides it did worse than assuming none. Other temperatures are unchecked, and many such glasses soften or crystallise below 600 K.", "at_300_k_w_per_m_k": 0.144, "along_x_y_and_z_at_300_k_w_per_m_k": [0.132, 0.14, 0.16], "by_temperature_w_per_m_k": {"100 K": 0.134, "150 K": 0.14, "200 K": 0.142, "250 K": 0.143, "300 K": 0.144, "400 K": 0.145, "500 K": 0.145, "600 K": 0.145}}, "run_times": ["r²SCAN+rVV10 relaxation, perturbation theory and Allen–Feldman sums in our DFT code (100 atoms): 945 s on 16 vCPUs (AMD EPYC)."]}